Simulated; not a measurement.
{"formula": "Rh2ZnGa", "space_group": "Fm-3m", "property": "Bader charges", "method": {"name": "r²SCAN, with Bader's analysis of the density", "program": "our DFT code", "known_error": "In our tests on over 100 crystals, our DFT code's and VASP's mean charges of an element differed by 0.01 e in the median, and by about 0.3 e at most, in perchlorates, where our DFT code's match a calculation with all the electrons."}, "notes": ["A Bader charge is not an oxidation state: in a salt it's usually smaller, and in an alloy it also counts how the atoms share the space.", "Our own script averages the atoms' charges, and gives any maximum of the density on a bond between two like atoms of a non-metal or metalloid to those atoms.", "Electrons between the atoms, as in an electride, count as an atom's unless the density has a maximum there."], "structure": {"cell": {"a": 5.975}, "sites": [["Rh", "8c", 0.25, 0.25, 0.25], ["Zn", "4a", 0, 0, 0], ["Ga", "4b", 0.5, 0.5, 0.5]], "relaxed_in": "r²SCAN", "starting_structure": "a calculated one from the Open Quantum Materials Database"}, "values": {"mean_charges_e": {"Rh": -0.58, "Zn": 0.51, "Ga": 0.64}, "mean_basin_volumes_Å3": {"Rh": 16.1, "Zn": 10.2, "Ga": 10.9}}, "ground_state": {"method": "r²SCAN", "program": "our DFT code", "energy_above_hull_meV_per_atom": 0, "magnetic_order": "none"}, "run_times": {"this_property": ["Our DFT code, r²SCAN single point with Bader charges (4 atoms, 16×16×16 k-mesh): 11 s on 4 vCPUs (AMD EPYC)."]}}